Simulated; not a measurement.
{"formula": "BaFe(PO4)F2", "space_group": "P2_1/c", "property": "magnetic ground state among collinear orders", "method": {"name": "r²SCAN+U (U = 2.5 eV on Fe)", "program": "dft", "known_error": "On oxides and halides with a U in our tests, it told rightly whether a magnet has a net moment or is an antiferromagnet in 158 of 184, missed measured ordered moments by 0.3 μB on average, and gave an order to 10 of 11 that really have none. Its competing phases and elements may have used one too. Put on one zero, their energies agreed within 0.13 meV per atom in nine of ten, but about one magnetic run in fifty ended in another state."}, "notes": ["The moments are spins alone, and a site's is that within a sphere whose radius is about 0.4 of its atom's shortest bond.", "A label such as Fe1 counts that element's sites, in the structure's order.", "In our tests on oxides, the gap in r²SCAN with a U missed measured ones by 0.5 eV on average, and was about as often too wide as too narrow."], "caution": "Some of these results are doubtful; see the notes after them.", "structure": {"cell": {"a": 5.243, "b": 12.789, "c": 7.951, "beta": 117.95}, "sites": [["Ba", "4e", 0.1438, 0.2026, 0.687], ["Fe", "2a", 0, 0, 0], ["Fe", "2d", 0.5, 0, 0.5], ["P", "4e", 0.3714, 0.6129, 0.3051], ["O", "4e", 0.227, 0.5965, 0.4331], ["O", "4e", 0.2764, 0.7176, 0.204], ["O", "4e", 0.2947, 0.1155, 0.0602], ["O", "4e", 0.3033, 0.5225, 0.1607], ["F", "4e", 0.1759, 0.5543, 0.7653], ["F", "4e", 0.3381, 0.1389, 0.4482]], "relaxed_in": "r²SCAN+U (U = 2.5 eV on Fe)", "starting_structure": "a calculated one from the Materials Project"}, "values": {"magnetic_order": "antiferromagnetic", "kind_of_order_is_decided_in_this_method": true, "net_moment_μB_per_formula_unit": 0.0, "site_moments_μB": {"Fe1": [4.05, -4.05], "Fe2": [4.04, -4.04], "O1": [0.08, -0.08], "O3": [0.07, -0.07], "O4": [0.08, -0.08], "F2": [0.1, -0.1]}, "list_of_orders": [{"order": "the ground state's order (spins opposed in all of the Fe1–Fe2 pairs at 3.59 Å, all of the Fe1–Fe1 pairs at 5.24 Å, half of the Fe1–Fe2 pairs at 6.92 Å and none at 6.96 Å)", "energy_meV_per_magnetic_atom": -30}, {"order": "spins opposed in all of the Fe1–Fe2 pairs at 3.59 Å, none of the Fe1–Fe1 pairs at 5.24 Å, all of the Fe1–Fe2 pairs at 6.92 Å and all at 6.96 Å", "energy_meV_per_magnetic_atom": -29}, {"order": "spins opposed in all of the Fe1–Fe2 pairs at 3.59 Å, none of the Fe1–Fe1 pairs at 5.24 Å, half of the Fe1–Fe2 pairs at 6.92 Å and all at 6.96 Å", "energy_meV_per_magnetic_atom": -29}, {"order": "parallel spins", "energy_meV_per_magnetic_atom": 0}]}, "ground_state": {"method": "r²SCAN+U", "program": "dft", "energy_above_hull_meV_per_atom": 0}, "notes_on_the_results": {"notes": ["By their coarse meshes of k-points, the list's energies can be several meV off.", "Spins are opposed in all of the Fe1–Fe2 pairs at 3.59 Å. The spins form (101) layers 1.6 Å apart, two up and two down.", "This is the lowest state found from 16 collinear starts. The list's distances and energies, per Fe, are from rougher runs with fewer k-points, on the structure relaxed from parallel spins. With the two compared states relaxed and with the full k-points, this state lies 31 meV per Fe below parallel spins. The list leaves out further states, from −29 up."]}}